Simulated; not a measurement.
{"formula": "Ta2Fe3Rh", "space_group": "P6_3/mmc", "property": "relaxed structure and formation energy", "method": {"name": "r²SCAN", "program": "dft", "known_error": "On magnetic metals in our tests, it missed measured formation enthalpies by 0.08 eV per atom and volumes by 2% on average. Its competing phases and elements may have used any of our builds. Put on one zero, their energies agreed within 0.13 meV per atom in nine of ten, but about one magnetic run in fifty ended in another state."}, "notes": ["A learned potential took the relaxation's first steps, and DFT finished it. No distortion of lower symmetry was looked for, except any that an order of spins or orbitals brings, so the crystal may be unstable against one.", "The values with spin–orbit coupling rest on a further run, with no atom moved and the spins started along c. All the others leave it out.", "The hull is built from a list of measured and predicted phases of these elements, in the same method. Most of those were relaxed by a learned potential and then loosely by DFT, which in a few left the potential's cell as it was.", "In our tests the cohesive energies of 22 transition metals missed by 0.4 eV per atom on average, and a compound carries its elements' errors in proportion.", "The states at the Fermi level are averaged over about 0.1 eV.", "The formation energy is relative to bcc Ta, ferromagnetic bcc Fe and fcc Rh.", "Our list of phases has no other structure of this formula, so none was compared.", "r²SCAN puts the magnetic metals Cr, Fe and Co too low in energy beside many of their compounds, so one that has been made can seem unstable, most of all where that element is among its competing phases. In our tests, the formation energies of CoSb, Co₂P, Zr₂Co, HfCo₂, FeGe, FeSi and Cr₃Si lay about 0.1 to 0.2 eV per atom above measured ones, but those of Pt's alloys with Cr or Fe (CrPt₃, FePt, FePt₃ and Fe₃Pt) lay about as far below.", "r²SCAN can give a metal moments that are too large, or that the real one lacks, and can choose the wrong order."], "values": {"formation_energy_eV_per_atom": -0.157, "energy_above_hull_meV_per_atom": 63, "cohesive_energy_eV_per_atom": 6.05, "band_gap_eV": 0.0, "states_at_fermi_level_per_eV_per_atom": 0.89, "unenhanced_sommerfeld_coefficient_mJ_per_K2_per_mol_of_atoms": 2.09, "density_g_per_cm3": 12.5, "volume_Å3_per_atom": 14.0, "magnetic_order": "antiferromagnetic", "kind_of_order_is_decided_in_this_method": true, "net_moment_μB_per_formula_unit": 0.0, "formation_energy_with_spin_orbit_eV_per_atom": -0.162, "band_gap_with_spin_orbit_eV": 0.0, "states_at_fermi_level_with_spin_orbit_per_eV_per_atom": 0.9, "dimensions_of_bonding": 3, "is_polar": false, "nearest_neighbours_Å": {"Fe–Fe": 2.35, "Fe–Rh": 2.5, "Ta–Fe": 2.84}, "neighbours": {"Ta": "9 Fe (3 at 2.84 and 6 at 2.90 Å), 3 Rh at 2.87 Å and 4 Ta (3 at 2.98 and 1 at 3.10 Å)", "Fe": "4 Fe (2 at 2.35 and 2 at 2.55 Å), 2 Rh at 2.50 Å and 6 Ta (2 at 2.84 and 4 at 2.90 Å) [icosahedron]", "Rh": "6 Fe at 2.50 Å and 6 Ta at 2.87 Å [icosahedron]"}, "lowest_mixture_of_other_formulas": [{"formula": "TaFe2", "space_group": "P6_3/mmc", "share_of_atoms": 0.75, "formation_energy_eV_per_atom": -0.083, "structure_is_from": "the Materials Project"}, {"formula": "TaRh2", "space_group": "I4_1/amd", "share_of_atoms": 0.25, "formation_energy_eV_per_atom": -0.633, "structure_is_from": "our own calculations"}], "energy_above_that_mixture_meV_per_atom": 63}, "structure": {"cell": {"a": 4.894, "c": 8.098}, "sites": [["Ta", "4f", "1/3", "2/3", 0.0589], ["Fe", "6h", 0.8265, 0.653, 0.25], ["Rh", "2a", 0, 0, 0]], "relaxed_in": "r²SCAN", "before_relaxation": {"source": "a guess, made by putting other elements into a structure that a learned potential had relaxed, and scaling its cell", "space_group": "P6_3/mmc", "cell": {"a": 4.803, "c": 8.258}, "sites": [["Ta", "4f", "1/3", "2/3", 0.0719], ["Fe", "6h", 0.8269, 0.6538, 0.25], ["Rh", "2a", 0, 0, 0]]}}, "run_times": {"relaxation_and_ground_state": ["The learned potential PET-OMat, first guess at the structure, which DFT may not use (12 atoms): 9 s on 4 vCPUs (Intel Xeon).", "r²SCAN single point (12 atoms, 75 k-points, spin-polarised): 42 s on 4 vCPUs (Intel Xeon).", "r²SCAN relaxation, 3 runs (12 atoms, 320 k-points, spin-polarised): from 12 s (5 steps) to 33 s (6 steps) on 16 vCPUs, summing to 64 s.", "r²SCAN single point, 5 runs (12 atoms, light settings): from 12 s (320 k-points) to 30 s (320 k-points, spin-polarised) on 4 vCPUs (Intel Xeon), summing to 1.8 min.", "r²SCAN single point, 13 runs (spin-polarised): from 10 s to 57 s (both of those: 12 atoms, 320 k-points, light settings) on 16 vCPUs, summing to 6.1 min.", "r²SCAN single point with band energies (12 atoms, 600 k-points, bands at 128 k-points, spin-polarised): 19 s on 16 vCPUs (AMD EPYC).", "r²SCAN single point with density of states (12 atoms, 144 k-points, 1,152-point k-mesh for the density of states, spin-polarised): 32 s on 16 vCPUs (Intel Xeon).", "r²SCAN+SOC single point with density of states (12 atoms, 144 k-points, 1,152-point k-mesh for the density of states): 64 s on 16 vCPUs (Intel Xeon).", "Together these used 2.6 vCPU-hours."]}}